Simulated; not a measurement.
{"formula": "YTiO3", "space_group": "Pnma", "property": "the electronic and static permittivities, Born charges and optical vibrations at Γ", "method": {"name": "the dielectric response, starting from the crystal as relaxed in r²SCAN", "program": "our DFT code", "run_in": "r²SCAN+U, with HSE06's ε∞", "as_run": ["In r²SCAN the gap is under 0.3 eV, so the crystal was relaxed again in r²SCAN+U, with a U of 1.4 eV on Ti. Its cell is then 1.0% larger, and its gap on the k-mesh is 1.20 eV."], "in_general": "Perturbation theory gives the electronic permittivity and, except in most magnets, the Born charges. Where it can't take the ground state's functional, another stands in. Harmonic vibrations give the ions' part. Against measurements, r²SCAN's electronic permittivity was typically 5% off (HSE06's 2%), at worst 31% high or 66% low, and the top frequency 3%. Across 120 crystals, r²SCAN's static permittivity was typically 4% off below 20, and 21% above. Our DFT code gives the electrons' response and force constants. A repeat uses VASP. Our own scripts take slopes where runs give only forces or Berry phases, impose symmetry and sum rules, find the modes, and apply Gonze and Lee's formulas.", "caveats": ["Our DFT code calculated the vibrations at Γ and the Born charges in r²SCAN+U, from the forces and the Berry phases with atoms moved, for the relaxed crystal, in its magnetic order. Perturbation theory here doesn't take that functional with spin, so the electronic permittivity is HSE06's, on the same structure. In our tests HSE06's electronic permittivity was 5% below the measured one in MnO, and 7 to 25% below PBEsol+U's in four oxides."]}, "notes": ["Our DFT code calculated the vibrations at Γ and the Born charges in r²SCAN+U, from the forces and the Berry phases with atoms moved, for the relaxed crystal, in its magnetic order. Perturbation theory here doesn't take that functional with spin, so the electronic permittivity is HSE06's, on the same structure. In our tests HSE06's electronic permittivity was 5% below the measured one in MnO, and 7 to 25% below PBEsol+U's in four oxides."], "values": {"electronic_permittivity": "4.82 (in HSE06, on the structure from r²SCAN+U)", "static_permittivity": 19.3, "refractive_index": "2.194 (in HSE06, on the structure from r²SCAN+U)", "birefringence": "0.073 (in HSE06, on the structure from r²SCAN+U)", "lowest_optical_vibration_at_Γ_in_cm⁻¹": "110 (in r²SCAN+U)", "highest_vibration_at_Γ_without_the_longitudinal_shift_in_cm⁻¹": "643 (in r²SCAN+U)", "highest_vibration_at_Γ_with_the_longitudinal_shift_in_cm⁻¹": 698}, "structure": {"cell": {"a": 5.709, "b": 7.596, "c": 5.305}, "sites": [["Y", "4c", 0.0752, 0.25, 0.476], ["Ti", "4a", 0, 0, 0], ["O", "4c", 0.4566, 0.25, 0.6227], ["O", "8d", 0.1926, 0.5574, 0.6905]], "relaxed_in": "r²SCAN", "starting_structure": "a measured one from the Crystallography Open Database"}, "notes_on_the_results": {"notes": ["In r²SCAN the gap is under 0.3 eV, so the crystal was relaxed again in r²SCAN+U, with a U of 1.4 eV on Ti. Its cell is then 1.0% larger, and its gap on the k-mesh is 1.20 eV.", "Electronic permittivity ε∞, with the ions held: 4.91 along a, 4.61 along b and 4.93 along c, with a mean of 4.82. Well below the gap and above the vibrations, the mean gives a refractive index of 2.194, and the birefringence is 0.073.", "Born charges in e, as means over directions: Y +3.93, Ti +3.67 (principal values +3.08, +3.90 and +4.04), O1 −2.63 (principal values −3.38, −2.84 and −1.68), O2 −2.49 (principal values −3.28, −2.24 and −1.94).", "Static permittivity, with the ions free and the cell held: 16.6 along a, 22.8 along b and 18.6 along c, with a mean of 19.3. Of the 14.5 that the ions add to the mean, 3.03 comes from the vibration at 162 cm⁻¹ (kinetic energy 54% O, 31% Y and 15% Ti), 1.82 from that at 204 cm⁻¹ (44% Y, 33% O and 23% Ti) and 1.37 from that at 374 cm⁻¹ (53% Ti and 39% O). The lowest vibration that adds 0.1 or more is at 134 cm⁻¹ (73% Y and 20% Ti), and adds 0.16. The polar vibrations' mean frequency, weighted by what each adds and taken over inverse squares, is 238 cm⁻¹.", "Optical vibrations at Γ, without the longitudinal shift, run from 110 to 643 cm⁻¹, and number 57. The lowest one's kinetic energy is 75% Y and 17% O, and the highest one's 100% O. With the field that a long polar wave brings, the highest frequency in any direction is 698 cm⁻¹, and that vibration's kinetic energy is 74% O and 21% Ti.", "For comparison, the crystal was relaxed again and calculated wholly in PBEsol, with a U of 4 eV on Ti. Its volume there is 0.5% smaller. That gives a mean electronic permittivity of 5.11 and a static one of 19.7, with the lowest vibration at 107 cm⁻¹."]}, "run_times": {"this_calculation": ["Our DFT code, r²SCAN+U single point, 4 runs (20 atoms, spin-polarised): from 7 s (24 k-points, light settings) to 9 s (36 k-points) on 4 vCPUs (AMD EPYC), summing to 32 s.", "Our DFT code, r²SCAN+U single point (20 atoms, 180 k-points, spin-polarised): 21 s on 16 vCPUs (AMD EPYC).", "Our DFT code, r²SCAN+U search for the lowest filling of the orbitals, 2 runs (20 atoms, 18 k-points, spin-polarised, light settings): 8 to 63 s each on 4 vCPUs (AMD EPYC).", "Our DFT code, r²SCAN+U relaxation (20 atoms, 36 k-points, spin-polarised, 7 steps): 13 s on 16 vCPUs (AMD EPYC).", "Our DFT code, r²SCAN+U single point with band energies, 3 runs (20 atoms, 180 k-points, spin-polarised): from 10 s (bands at 15 k-points) to 24 s (bands at 73 k-points) on 16 vCPUs (AMD EPYC), summing to 53 s.", "Our DFT code, r²SCAN+U finite-difference Γ-point phonons with their ground state (20 atoms, 96 k-points, spin-polarised): 13 min on 16 vCPUs (Intel Xeon).", "Our DFT code, r²SCAN+U single point with Berry-phase polarisation, 18 runs (20 atoms, 245 k-points, spin-polarised): 52 s to 4.6 min each on 16 vCPUs, summing to 55 min.", "Our DFT code, HSE06 single point (20 atoms, 36 k-points, spin-polarised): 2.6 min on 16 vCPUs (AMD EPYC).", "Our DFT code, HSE06 DFPT permittivity and Born charges with their ground state (20 atoms, 36 k-points, 144-point k-mesh for the field's response in a reduced basis, 18-point k-mesh for the exact exchange in that response, spin-polarised): 48 min on 32 vCPUs (AMD EPYC).", "Our DFT code, PBEsol+U single point, 5 runs (20 atoms, spin-polarised): from 6 s (24 k-points, light settings) to 22 s (180 k-points) on 4 vCPUs (AMD EPYC), summing to 50 s.", "Our DFT code, PBEsol+U search for the lowest filling of the orbitals, 2 runs (20 atoms, 18 k-points, spin-polarised, light settings): 6 to 48 s each on 4 vCPUs (AMD EPYC).", "Our DFT code, PBEsol+U relaxation (20 atoms, 36 k-points, spin-polarised, 6 steps): 18 s on 4 vCPUs (AMD EPYC).", "Our DFT code, PBEsol+U single point with band energies, 2 runs (20 atoms, 180 k-points, spin-polarised): 12 s (bands at 32 k-points) and 15 s (bands at 73 k-points) on 16 vCPUs (AMD EPYC).", "Our DFT code, PBEsol+U DFPT Γ-point phonons, permittivity and Born charges with their ground state (20 atoms, 72 k-points, 288-point k-mesh for the field's response in a reduced basis, spin-polarised): 8.9 min on 16 vCPUs (AMD EPYC).", "Together these used 48 vCPU-hours."]}}